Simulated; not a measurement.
{"formula": "Ba3(BO3)2", "space_group": "R-3c", "property": "elastic stiffness", "method": {"name": "r²SCAN, from the stresses under small strains with the atoms relaxed, at 0 K", "program": "dft", "known_error": "In our tests of r²SCAN on semiconductors and insulators without moments, the bulk modulus was typically 6% from the measured one (167 crystals), and the shear modulus 4%, mostly too high (57)."}, "notes": ["The remaining notes are on the crystal's structure and ground state.", "The gap in r²SCAN is typically 20 to 30% too narrow, by our tests."], "caution": "Some of these results are doubtful; see the notes after them.", "structure": {"cell": {"a": 9.518, "c": 13.515}, "sites": [["Ba", "18e", 0.3487, 0, 0.25], ["B", "12c", 0, 0, 0.114], ["O", "36f", 0.0059, 0.1491, 0.3864]], "relaxed_in": "r²SCAN", "starting_structure": "a calculated one from the Materials Project"}, "values": {"bulk_modulus_GPa": null, "shear_modulus_GPa": null, "young_modulus_GPa": null, "poisson_ratio": null, "elastically_stable": null, "elastic_constants_GPa": null, "density_g_per_cm3": 4.98}, "ground_state": {"method": "r²SCAN", "program": "dft", "energy_above_hull_meV_per_atom": 7, "magnetic_order": "none"}, "notes_on_the_results": {"notes": ["A strain of about 1% moves atoms by up to 0.29 Å, and that cell ends about 2 meV per atom below the relaxed crystal. So the crystal is unstable, or only a small barrier keeps it from a lower structure, and there are no reliable elastic constants. Atoms of the site O move furthest, one of them roughly along [011], under the strain ε₃ = +1%, ε₄ = +0.8%, ε₅ = −1.3% (x along a and y in the plane of a and b).", "A linear fit to the stresses all the same gives, in GPa, C₁₁ = 147, C₁₂ = 96.4, C₁₃ = 55.0, C₃₃ = 26.9, C₄₄ = −31.2, C₁₄ = 1.2 (atoms relaxed under strains of about 1%, x along a and y in the plane of a and b). By those the crystal would be mechanically unstable. These numbers may be far off, and don't count as results.", "That fit includes the lower structure's stress, so its numbers aren't this crystal's.", "The remaining notes are on the crystal's structure and ground state.", "The crystal lies 7 meV per atom above another structure of this formula, one from our own calculations in space group C2/c."]}, "run_times": {"this_property": ["r²SCAN relaxation in a fixed cell for the elastic constants, 4 runs (22 atoms, 54 k-points): from 19 s to 28 s (both of those: 6 steps) on 16 vCPUs (AMD EPYC), summing to 85 s."]}}